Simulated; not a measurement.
{"series": "exchange with a surface group, as the face changes (reaction: AsH₃(g) + Cl* → AsH₂* + HCl(g); crystal: InP; cover of the other sites: none; other atom's group: H; at a surface In atom)", "what_changes": "the face", "about": "These values are gathered from the members' own records, and the series may have further members that aren't given here. A pair of members is compared in the methods that have both. The methods disagree on it if two put it in opposite orders, each by more than any stated margin, and it's otherwise too close to tell if one is within that margin. Signs are counted likewise. A percentage is null where the mean size is within the margin. Agreement between methods doesn't show that they're right.", "quantities": [{"quantity": "the barrier from the lowest earlier minimum on the surface to the saddle, in eV", "methods_and_checks": ["Plane-wave PAW DFT on slabs in the DFT code, with no zero-point terms. A learned potential proposed the structures, r²SCAN+rVV10 converged them, and any other method is a single point on those. This sort of step hasn't been checked against measurements. Where 17 of our saddles' energies from the gas were set against experiments, mostly for small molecules on silicon and metals, r²SCAN+rVV10 was off by 0.38 eV on average (70% of their mean size), and too low in 16. On the same structures the error was 0.30 eV (55%) in rev-vdW-DF2, 0.28 eV (51%) in RPBE. RPBE has no dispersion term, so can put a state that dispersion binds, as it does a large adsorbed molecule, far too high. The methods' agreement is therefore also counted without it."], "members": [{"member": "(001)-2×4 with mixed dimers", "note": "Its own record lists a doubt. It counts from the gas bound at another site.", "r²SCAN+rVV10": 0.91, "HSE06-D3(BJ)": 0.81, "rev-vdW-DF2": 0.79, "RPBE": 0.89, "ωB97M-V": 0.97}, {"member": "(110)", "note": "Its own record lists a doubt. It counts from the gas bound at another site. In its lowest product the fragment is on a neighbouring In atom, and the group's own site is bare, so the reaction energy includes any difference between those sites. Its saddle is very loose, or another motion's.", "r²SCAN+rVV10": 1.24, "HSE06-D3(BJ)": 1.26, "rev-vdW-DF2": 1.09, "RPBE": 0.98, "ωB97M-V": 1.28}, {"member": "(111)A-2×2", "note": "Its own record lists a doubt. It counts from the gas bound at another site. Its saddle is very loose, or another motion's.", "r²SCAN+rVV10": 1.12, "HSE06-D3(BJ)": 1.11, "rev-vdW-DF2": 1.01, "RPBE": 1.01, "ωB97M-V": 1.17}], "agreement": {"margin": 0.03, "all methods but RPBE": {"on_each_member's_sign": {"agree": 3, "disagree": 0}, "on_each_pair's_order": {"agree": 3, "disagree": 0}}, "all methods": {"on_each_member's_sign": {"agree": 3, "disagree": 0}, "on_each_pair's_order": {"agree": 2, "disagree": 0, "too_close_to_tell": 1}}, "HSE06-D3(BJ) against r²SCAN+rVV10": {"on_each_member's_sign": {"agree": 3, "disagree": 0}, "on_each_pair's_order": {"agree": 3, "disagree": 0}, "mean_difference": -0.03, "mean_absolute_difference_as_percent_of_the_mean_size": 4.0, "mean_absolute_difference_in_changes_between_members_as_percent_of_their_mean_size": 36.4}, "rev-vdW-DF2 against r²SCAN+rVV10": {"on_each_member's_sign": {"agree": 3, "disagree": 0}, "on_each_pair's_order": {"agree": 3, "disagree": 0}, "mean_difference": -0.127, "mean_absolute_difference_as_percent_of_the_mean_size": 11.6, "mean_absolute_difference_in_changes_between_members_as_percent_of_their_mean_size": 12.1}, "ωB97M-V against r²SCAN+rVV10": {"on_each_member's_sign": {"agree": 3, "disagree": 0}, "on_each_pair's_order": {"agree": 3, "disagree": 0}, "mean_difference": 0.05, "mean_absolute_difference_as_percent_of_the_mean_size": 4.6, "mean_absolute_difference_in_changes_between_members_as_percent_of_their_mean_size": 6.1}, "RPBE against r²SCAN+rVV10": {"on_each_member's_sign": {"agree": 3, "disagree": 0}, "on_each_pair's_order": {"agree": 2, "disagree": 0, "too_close_to_tell": 1}, "mean_difference": -0.13, "mean_absolute_difference_as_percent_of_the_mean_size": 11.9, "mean_absolute_difference_in_changes_between_members_as_percent_of_their_mean_size": 72.7}}}, {"quantity": "the largest rise on the whole way from the reactants to the products, any desorption included, in eV", "methods_and_checks": ["Plane-wave PAW DFT on slabs in the DFT code, with no zero-point terms. A learned potential proposed the structures, r²SCAN+rVV10 converged them, and any other method is a single point on those. This sort of step hasn't been checked against measurements. Where 17 of our saddles' energies from the gas were set against experiments, mostly for small molecules on silicon and metals, r²SCAN+rVV10 was off by 0.38 eV on average (70% of their mean size), and too low in 16. On the same structures the error was 0.30 eV (55%) in rev-vdW-DF2, 0.28 eV (51%) in RPBE. RPBE has no dispersion term, so can put a state that dispersion binds, as it does a large adsorbed molecule, far too high. The methods' agreement is therefore also counted without it."], "members": [{"member": "(001)-2×4 with mixed dimers", "note": "Its own record lists a doubt. It counts from the gas bound at another site.", "r²SCAN+rVV10": 1.26, "HSE06-D3(BJ)": 1.15, "rev-vdW-DF2": 1.06, "RPBE": 0.97, "ωB97M-V": 1.15}, {"member": "(110)", "note": "Its own record lists a doubt. It counts from the gas bound at another site. In its lowest product the fragment is on a neighbouring In atom, and the group's own site is bare, so the reaction energy includes any difference between those sites.", "r²SCAN+rVV10": 1.65, "HSE06-D3(BJ)": 1.69, "rev-vdW-DF2": 1.41, "RPBE": 1.01, "ωB97M-V": 1.71}, {"member": "(111)A-2×2", "note": "Its own record lists a doubt. It counts from the gas bound at another site.", "r²SCAN+rVV10": 1.52, "HSE06-D3(BJ)": 1.52, "rev-vdW-DF2": 1.32, "RPBE": 1.01, "ωB97M-V": 1.56}], "agreement": {"margin": 0.03, "all methods but RPBE": {"on_each_member's_sign": {"agree": 3, "disagree": 0}, "on_each_pair's_order": {"agree": 3, "disagree": 0}}, "all methods": {"on_each_member's_sign": {"agree": 3, "disagree": 0}, "on_each_pair's_order": {"agree": 2, "disagree": 0, "too_close_to_tell": 1}}, "HSE06-D3(BJ) against r²SCAN+rVV10": {"on_each_member's_sign": {"agree": 3, "disagree": 0}, "on_each_pair's_order": {"agree": 3, "disagree": 0}, "mean_difference": -0.0233, "mean_absolute_difference_as_percent_of_the_mean_size": 3.4, "mean_absolute_difference_in_changes_between_members_as_percent_of_their_mean_size": 38.5}, "rev-vdW-DF2 against r²SCAN+rVV10": {"on_each_member's_sign": {"agree": 3, "disagree": 0}, "on_each_pair's_order": {"agree": 3, "disagree": 0}, "mean_difference": -0.213, "mean_absolute_difference_as_percent_of_the_mean_size": 14.4, "mean_absolute_difference_in_changes_between_members_as_percent_of_their_mean_size": 10.3}, "ωB97M-V against r²SCAN+rVV10": {"on_each_member's_sign": {"agree": 3, "disagree": 0}, "on_each_pair's_order": {"agree": 3, "disagree": 0}, "mean_difference": -0.00333, "mean_absolute_difference_as_percent_of_the_mean_size": 4.7, "mean_absolute_difference_in_changes_between_members_as_percent_of_their_mean_size": 43.6}, "RPBE against r²SCAN+rVV10": {"on_each_member's_sign": {"agree": 3, "disagree": 0}, "on_each_pair's_order": {"agree": 2, "disagree": 0, "too_close_to_tell": 1}, "mean_difference": -0.48, "mean_absolute_difference_as_percent_of_the_mean_size": 32.5, "mean_absolute_difference_in_changes_between_members_as_percent_of_their_mean_size": 89.7}}}, {"quantity": "the saddle's energy from the gas, in eV", "methods_and_checks": ["Plane-wave PAW DFT on slabs in the DFT code, with no zero-point terms. A learned potential proposed the structures, r²SCAN+rVV10 converged them, and any other method is a single point on those. This sort of step hasn't been checked against measurements. Where 17 of our saddles' energies from the gas were set against experiments, mostly for small molecules on silicon and metals, r²SCAN+rVV10 was off by 0.38 eV on average (70% of their mean size), and too low in 16. On the same structures the error was 0.30 eV (55%) in rev-vdW-DF2, 0.28 eV (51%) in RPBE. RPBE has no dispersion term, so can put a state that dispersion binds, as it does a large adsorbed molecule, far too high. The methods' agreement is therefore also counted without it."], "members": [{"member": "(001)-2×4 with mixed dimers", "note": "Its own record lists a doubt.", "r²SCAN+rVV10": 0.4, "HSE06-D3(BJ)": 0.15, "rev-vdW-DF2": 0.38, "RPBE": 0.91, "ωB97M-V": 0.45}, {"member": "(110)", "note": "Its own record lists a doubt. In its lowest product the fragment is on a neighbouring In atom, and the group's own site is bare, so the reaction energy includes any difference between those sites. Its saddle is very loose, or another motion's.", "r²SCAN+rVV10": 0.37, "HSE06-D3(BJ)": 0.22, "rev-vdW-DF2": 0.38, "RPBE": 0.76, "ωB97M-V": 0.39}, {"member": "(111)A-2×2", "note": "Its own record lists a doubt. Its saddle is very loose, or another motion's.", "r²SCAN+rVV10": 0.55, "HSE06-D3(BJ)": 0.44, "RPBE": 0.94, "ωB97M-V": 0.6}]}, {"quantity": "the adsorption energy, in eV", "methods_and_checks": ["Plane-wave PAW DFT on slabs in the DFT code, with no zero-point terms. A learned potential proposed the structures, r²SCAN+rVV10 converged them, and any other method is a single point on those. This sort of step hasn't been checked against measurements. Where 17 of our saddles' energies from the gas were set against experiments, mostly for small molecules on silicon and metals, r²SCAN+rVV10 was off by 0.38 eV on average (70% of their mean size), and too low in 16. On the same structures the error was 0.30 eV (55%) in rev-vdW-DF2, 0.28 eV (51%) in RPBE. RPBE has no dispersion term, so can put a state that dispersion binds, as it does a large adsorbed molecule, far too high. The methods' agreement is therefore also counted without it."], "members": [{"member": "(001)-2×4 with mixed dimers", "note": "Its own record lists a doubt.", "r²SCAN+rVV10": -0.51, "HSE06-D3(BJ)": -0.66, "rev-vdW-DF2": -0.41, "RPBE": 0.02, "ωB97M-V": -0.52}, {"member": "(110)", "note": "Its own record lists a doubt. In its lowest product the fragment is on a neighbouring In atom, and the group's own site is bare, so the reaction energy includes any difference between those sites.", "r²SCAN+rVV10": -0.87, "HSE06-D3(BJ)": -1.04, "rev-vdW-DF2": -0.71, "RPBE": -0.23, "ωB97M-V": -0.89}, {"member": "(111)A-2×2", "note": "Its own record lists a doubt.", "HSE06-D3(BJ)": -0.67, "rev-vdW-DF2": -0.45, "RPBE": -0.07, "ωB97M-V": -0.57}]}, {"quantity": "the reaction energy, in eV", "methods_and_checks": ["Plane-wave PAW DFT on slabs in the DFT code, with no zero-point terms. A learned potential proposed the structures, r²SCAN+rVV10 converged them, and any other method is a single point on those. This sort of step hasn't been checked against measurements. Where 17 of our saddles' energies from the gas were set against experiments, mostly for small molecules on silicon and metals, r²SCAN+rVV10 was off by 0.38 eV on average (70% of their mean size), and too low in 16. On the same structures the error was 0.30 eV (55%) in rev-vdW-DF2, 0.28 eV (51%) in RPBE. RPBE has no dispersion term, so can put a state that dispersion binds, as it does a large adsorbed molecule, far too high. The methods' agreement is therefore also counted without it."], "members": [{"member": "(001)-2×4 with mixed dimers", "note": "Its own record lists a doubt.", "r²SCAN+rVV10": 0.54, "HSE06-D3(BJ)": 0.44, "rev-vdW-DF2": 0.48, "RPBE": 0.5, "ωB97M-V": 0.54}, {"member": "(110)", "note": "Its own record lists a doubt. In its lowest product the fragment is on a neighbouring In atom, and the group's own site is bare, so the reaction energy includes any difference between those sites.", "r²SCAN+rVV10": 0.49, "HSE06-D3(BJ)": 0.35, "rev-vdW-DF2": 0.42, "RPBE": 0.48, "ωB97M-V": 0.48}, {"member": "(111)A-2×2", "note": "Its own record lists a doubt.", "r²SCAN+rVV10": 0.59, "HSE06-D3(BJ)": 0.48, "rev-vdW-DF2": 0.53, "RPBE": 0.58, "ωB97M-V": 0.6}], "agreement": {"margin": 0.03, "all methods but RPBE": {"on_each_member's_sign": {"agree": 3, "disagree": 0}, "on_each_pair's_order": {"agree": 3, "disagree": 0}}, "all methods": {"on_each_member's_sign": {"agree": 3, "disagree": 0}, "on_each_pair's_order": {"agree": 2, "disagree": 0, "too_close_to_tell": 1}}, "HSE06-D3(BJ) against r²SCAN+rVV10": {"on_each_member's_sign": {"agree": 3, "disagree": 0}, "on_each_pair's_order": {"agree": 3, "disagree": 0}, "mean_difference": -0.117, "mean_absolute_difference_as_percent_of_the_mean_size": 21.6, "mean_absolute_difference_in_changes_between_members_as_percent_of_their_mean_size": 40.0}, "rev-vdW-DF2 against r²SCAN+rVV10": {"on_each_member's_sign": {"agree": 3, "disagree": 0}, "on_each_pair's_order": {"agree": 3, "disagree": 0}, "mean_difference": -0.0633, "mean_absolute_difference_as_percent_of_the_mean_size": 11.7, "mean_absolute_difference_in_changes_between_members_as_percent_of_their_mean_size": 10.0}, "ωB97M-V against r²SCAN+rVV10": {"on_each_member's_sign": {"agree": 3, "disagree": 0}, "on_each_pair's_order": {"agree": 3, "disagree": 0}, "mean_difference": 0.0, "mean_absolute_difference_as_percent_of_the_mean_size": 1.2, "mean_absolute_difference_in_changes_between_members_as_percent_of_their_mean_size": 20.0}, "RPBE against r²SCAN+rVV10": {"on_each_member's_sign": {"agree": 3, "disagree": 0}, "on_each_pair's_order": {"agree": 2, "disagree": 0, "too_close_to_tell": 1}, "mean_difference": -0.02, "mean_absolute_difference_as_percent_of_the_mean_size": 3.7, "mean_absolute_difference_in_changes_between_members_as_percent_of_their_mean_size": 30.0}}}]}